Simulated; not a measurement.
{"formula": "LaSb5O12", "space_group": "R-3m", "property": "point defect", "of": {"defect": "C on O's site", "site": ["O", "18h", 0.1247, 0.8753, 0.1338]}, "method": {"name": "HSE06 supercell at one k-point, with the atoms held where r²SCAN left them after a search in PBEsol, and corrected for its size", "program": "VASP 6.6.1, with our DFT code for the band gap and the permittivities, and pydefect 0.10.1 for the correction", "known_error": "Only two deep acceptors' levels were checked, which were 0.06 and 0.13 eV deeper than measured."}, "notes": ["VASP then ran HSE06 on seven of the defect's structures and on the perfect cell, with the atoms held. Those are the states that were stable in r²SCAN or might become so, and the hybrid hasn't tested any other charge. The valence-band top is the perfect cell's highest level, moved by r²SCAN's step from its k-point to the true top, and the gap of 4.7 eV is HSE06's by our DFT code. These values leave out spin–orbit coupling, which hardly changes the ground state's gap.", "The remaining notes are on the crystal's structure and ground state.", "The gap in r²SCAN is typically 20 to 30% too narrow, by our tests."], "caution": "Some of these results are doubtful; see the notes after them.", "values": {"host_band_gap_eV": 4.7, "stable_charges": null, "transition_levels": [{"charges": "+4/+2", "above_valence_band_eV": 1.74, "below_conduction_band_eV": 2.96}, {"charges": "+2/+1", "above_valence_band_eV": 2.33, "below_conduction_band_eV": 2.37}, {"charges": "+1/-1", "above_valence_band_eV": null, "below_conduction_band_eV": null}, {"charges": "-1/-2", "above_valence_band_eV": 3.64, "below_conduction_band_eV": 1.06}]}, "structure": {"cell": {"a": 7.306, "c": 16.551}, "sites": [["La", "3a", 0, 0, 0], ["Sb", "6c", 0, 0, 0.3476], ["Sb", "9d", 0.5, 0, 0.5], ["O", "18h", 0.1247, 0.8753, 0.1338], ["O", "18h", 0.1316, 0.8684, 0.7167]], "relaxed_in": "r²SCAN", "starting_structure": "a measured one from the Crystallography Open Database"}, "ground_state": {"method": "r²SCAN", "program": "our DFT code", "energy_above_hull_meV_per_atom": 0, "magnetic_order": "none"}, "notes_on_the_results": {"notes": ["Charges from +4 to −2 were calculated, in a supercell of 72 atoms whose images lie 10.1 Å apart. There, at one mean-value k-point, away from Γ, VASP relaxed 25 defect structures with PBEsol, and then, with r²SCAN, the best at each charge that the defect held. A relaxation stops, often at its first step in the second functional, once it is predicted to gain under 4 meV more in the first or 8 meV in the second, and that gain is counted. One that runs out of steps may have up to 50 meV left. The size correction (after Kumagai and Oba) uses a static permittivity of 11.0 to 12.7 by axis. Of two sites it is on the one that is lowest at a charge of −2, by 0.27 eV in PBEsol. Its other charges were started only there, and on another site its levels may differ.", "The study in r²SCAN has these doubts. The closed shell at a charge of 0 came out unstable beside a stable open one, from whose structure it wasn't started. So a lower form or spin of it may have been missed, and its energy and levels aren't settled. That charge may be the lowest in mid-gap, so the energy there isn't settled. The hybrid ran only on its structures, so a level beside a charge of 0 isn't settled here either.", "As the Fermi level rises through the gap, the defect's charge seems to go from +4 to +2, then +1, then −1, then −2. (+4/+2) lies 1.74 eV above the valence-band top and 2.96 eV below the conduction-band bottom. It takes more than one electron at once (negative U), and there the charge +3 lies 0.62 eV higher. (+2/+1) lies 2.33 eV above the valence-band top and 2.37 eV below the conduction-band bottom. (+1/−1) isn't settled, and came out 2.57 eV above the valence-band top and 2.14 eV below the conduction-band bottom. It takes more than one electron at once, but there the charge 0 lies 0.04 eV higher, so near that a negative U isn't shown. (−1/−2) lies 3.64 eV above the valence-band top and 1.06 eV below the conduction-band bottom.", "Counting from the valence-band top, the study from r²SCAN's energies, in the same gap, has (+4/+2) at 1.60 eV; (+2/+1) at 2.23 eV; (+1/−1) at 2.41 eV; (−1/−2) at 3.57 eV. Not all of that study's levels are settled.", "At a charge of −2, it has 2 Sb at 2.05 Å, where O had 2 Sb at 1.98 Å, and lies 0.4 Å off the site. At a charge of −1, with one unpaired electron and 72% of the atoms' spin on one C, it has 2 Sb at 2.09 Å, where O had 2 Sb at 1.98 Å, and lies 0.4 Å off the site. At a charge of +1, with one unpaired electron and 70% of the atoms' spin on two Sb, one C and two O, it has 1 O at 1.20 Å, where O had 2 Sb at 1.98 Å (of which 2 Sb are now 2.21 to 2.26 Å away), and lies 0.5 Å off the site, and one O atom has moved 3.4 Å off its site. At a charge of +2, it has 1 O at 1.20 Å, where O had 2 Sb at 1.98 Å (of which 2 Sb are now 2.22 Å away), and lies 0.5 Å off the site, and one O atom has moved 3.4 Å off its site. At a charge of +4, it has 2 O at 1.27 Å, where O had 2 Sb at 1.98 Å (of which 2 Sb are now 2.20 to 3.96 Å away), and lies 2.0 Å off the site, and 2 O atoms have moved 1.4 to 1.5 Å towards the defect's site.", "At a charge of +2, HSE06 leaves a force of 2.5 eV/Å, net of any in the perfect cell, on an atom, so that state might gain up to some tenths of an eV by relaxing.", "At a charge of +4 it has moved so far that it is really an interstitial beside a vacancy. Only the nearest neighbours are listed, so longer bonds may be left out.", "HSE06 often makes so wide a gap too narrow, by a few tenths of an eV or, in the widest, by over 2 eV, so levels may lie further from one edge or both than is given, and one just inside the true gap may be missed."]}, "run_times": {"this_property": ["Our DFT code, r²SCAN single point (18 atoms, 50 k-points): 13 s on 4 vCPUs (Intel Xeon).", "Our DFT code, HSE06 single point with band energies (18 atoms, 3×3×3 k-mesh, bands at 5 k-points): 63 s on 16 vCPUs (AMD EPYC).", "Our DFT code, r²SCAN single point with band energies (18 atoms, 80 k-points, bands at 4 k-points): 18 s on 4 vCPUs (Intel Xeon).", "Our DFT code, r²SCAN DFPT Γ-point phonons, permittivity and Born charges with their ground state (18 atoms, 50 k-points, further k-points of its own for the field's response): 37 s on 16 vCPUs (AMD EPYC).", "pydefect, finite-size charge corrections, 32 runs: 1 to 4 s each on 4 vCPUs, summing to 66 s.", "Its runs, timed or not, include those on the perfect crystal, and the semilocal search for the defect's structures."]}}